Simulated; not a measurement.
{"property": "adsorption energy", "adsorbate": "C4F6", "adsorbate_name": "hexafluorobutadiene", "adsorbate_formula": "C4F6", "surface": "Ir(111), with a quarter layer of O in fcc hollows (2×2)", "series": ["Adsorption of the fluorocarbons on Ir(111), with a quarter layer of O in fcc hollows (2×2), changing the carbon frame", "Adsorption of C4F6 on metals with adsorbed O, changing the metal, with its usual cover of O"], "definition": "The energy of the slab with one adsorbate, less those of the relaxed clean slab and the free adsorbate, so that a negative one means binding. It has no zero-point, thermal or spin–orbit term.", "method": "Plane-wave PAW DFT, with a dipole correction and Gaussian smearing of 0.2 eV, extrapolated to none. r²SCAN+rVV10 relaxed the slabs at a cutoff of 570 eV with a shifted 2×2 mesh, and their energies are single points with a shifted 3×3 mesh. rev-vdW-DF2 and vdW-DF2 each relaxed the lowest structure and its references again, with no search of its own (so a looser form may be lower in it) and with the slab scaled to its own lattice, at 510 eV (570 for vdW-DF2). The free adsorbate is in a box, at Γ with 0.01 eV of smearing, relaxed from a conformer that the learned potential OrbMol chose. The DFT code's cutoffs are the middle of a smooth edge, and its single points have its search for lower electronic states. The slab's runs have no spin.", "slab": "The slab was cut from the bulk crystal, with 4 atomic layers. The lowest 2 are held at the bulk's places. Its cell has 64 Ir and 4 O, and one adsorbate on one side, which is 0.98 per nm².", "search": "The learned potential PET-MAD with D3 and another learned potential proposed poses from 240 starts and 64 further moves. DFT took a few steps in 13 trials, and went on to relax 4. The search was for the whole molecule, and didn't look for its reactions, whose products may lie much lower. Starts were put in contact, so a barrier may lie between the gas and a structure here.", "known_errors": "This sort of face wasn't checked against measurements. On others r²SCAN+rVV10 mostly bound small adsorbates too strongly, with mean errors of 23% for atoms, radicals and CO on bare metals, 31% for other molecules there and 41% on bare conducting compounds. Against the RPA on its own structures, on Cu, Ru, Mo and TiN, r²SCAN+rVV10 bound molecules more strongly by 0.42 eV on average (44%, in 38 cases), and atoms and radicals by 0.45 eV (12%, in 17). rev-vdW-DF2 did so by 21% and 13%. In 70 random cases, two searches that were at least as thorough as this one differed by over 0.05 eV in five (by up to 1.2 eV, or about 50%), and in a sixth only one of them found a minimum with the molecule whole. So a lower structure is missed in a few per cent or more. In 25 cases, 1.3 to 2 times the area moved the energy by 0.02 eV on average (1%), and 0.19 at most. On ten metallic faces two more held layers moved CO's and O's energies by 0.06 eV on average (2%), and by 0.13 at most. ", "adsorption_energy_eV": {"r²SCAN+rVV10": -3.0, "rev-vdW-DF2": -2.36, "vdW-DF2": null}, "why_null": {"vdW-DF2": "It didn't keep this form in that functional. It is split into C4F5 (bonded to the surface's Ir and O) and F (bonded to the surface's Ir). Within the adsorbate 1 C–F bond opened. Within the slab 2 Ir–O bonds opened."}, "agreement": "The 2 functionals agree on the sign. They span 0.64 eV, or 21% of r²SCAN+rVV10's value.", "lower_product_from_another_start": {"about": "So in r²SCAN+rVV10 the whole adsorbate is at best metastable. The barrier to this wasn't calculated and may be high, and other products may lie lower.", "binding": "It is split into F (bonded to the surface's Ir) and C4F5 (bonded to the surface's Ir and O). Within the adsorbate 1 C–F bond opened. Within the slab 2 Ir–O bonds opened.", "energy_from_the_same_zero_eV": {"r²SCAN+rVV10": -3.57, "rev-vdW-DF2": -2.95, "vdW-DF2": -1.83}}, "in_r²SCAN+rVV10": {"geometry": {"about": "A bond here is a distance within 0.4 Å of the sum of two covalent radii, or 0.3 Å with H.", "binding": "1 of its C is bonded to 1 O of the surface; 3 of its C are each bonded to 1 Ir of the surface; 1 of its F is bonded to 1 Ir of the surface. Within the slab 2 Ir–O bonds opened.", "bonds_to_the_surface": {"adsorbate C (which had bonds to 1 C and 2 F) to surface O (which had bonds to 3 Ir)": {"ang": [1.29], "bond_index_ICOBI": [1.22]}, "adsorbate C (which had bonds to 1 C and 2 F) to surface Ir": {"ang": [2.07], "bond_index_ICOBI": [0.65]}, "adsorbate C (which had bonds to 2 C and 1 F) to surface Ir (which had 1 O among its neighbours)": {"ang": [2.1, 2.21], "bond_index_ICOBI": [0.54, 0.45]}, "adsorbate F (which had bonds to 1 C) to surface Ir (which had 1 O among its neighbours)": {"ang": [2.33], "bond_index_ICOBI": [0.11]}}, "height_of_its_lowest_C_over_the_outermost_O_ang": 0.67, "its_most_changed_bonds_free_and_adsorbed_ang": {"C–C": [[1.333, 1.536], [1.333, 1.527], [1.437, 1.434]], "C–F": [[1.312, 1.47], [1.308, 1.356], [1.312, 1.356], [1.309, 1.341]]}, "largest_move_in_the_slab_but_for_H_ang": {"O": 1.87}, "shortest_distance_to_its_periodic_images_ang": 6.48}, "parts_of_the_energy_eV": {"straining_the_slab": 2.86, "straining_the_adsorbate": 4.56, "between_its_periodic_images_without_the_slab": 0.0, "joining_the_two_in_those_shapes": -10.42}, "rVV10's_term_within_the_whole_eV": -0.79, "bader_charges_e": {"net_on_the_adsorbate's_atoms": 0.26, "at_its_closest_bonds_before_and_after": {"surface O (which had bonds to 3 Ir)": [-0.83, -1.13], "adsorbate C (which had bonds to 1 C and 2 F)": [1.26, 1.84], "surface Ir": [-0.06, 0.08], "adsorbate C (which had bonds to 2 C and 1 F)": [0.71, 0.55]}}, "dipole_of_the_free_adsorbate_debye": 1.0, "work_function_clean_and_covered_eV": [5.76, 6.23], "d_band_centre_of_the_clean_site_from_the_fermi_level_eV": {"Ir": -2.27}, "other_relaxed_structures": [{"binding": "3 of its C are each bonded to 1 Ir of the surface; 1 of its C is bonded to 1 O of the surface; 1 of its F is bonded to 1 Ir of the surface. Within the slab 2 Ir–O bonds opened.", "closest_bonds": ["adsorbate C (which had bonds to 1 C and 2 F) to surface Ir (which had 1 O among its neighbours), 2.05 Å", "adsorbate C (which had bonds to 2 C and 1 F) to surface Ir (which had 1 O among its neighbours), 2.10 Å"], "energy_from_the_same_zero_eV": -2.89}, {"binding": "3 of its C are each bonded to 1 Ir of the surface; 1 of its C is bonded to 1 O of the surface. Within the slab 2 Ir–O bonds opened.", "closest_bonds": ["adsorbate C (which had bonds to 1 C and 2 F) to surface Ir (which had 1 O among its neighbours), 2.07 Å", "adsorbate C (which had bonds to 2 C and 1 F) to surface Ir, 2.08 Å"], "energy_from_the_same_zero_eV": -2.88}], "structure": {"about": "In Å, from the slab's nearest atom, with z along the outward normal.", "cell_ang": [[10.844, 0.0, 0.0], [-5.422, 9.391, 0.0], [0.0, 0.0, 29.0]], "adsorbate": ["F -5.35 -2.03 0.70", "C -4.15 -1.93 0.08", "F -3.35 -2.80 0.75", "C -3.68 -0.47 0.20", "F -4.62 0.32 0.73", "C -2.36 0.10 0.23", "F -2.33 1.34 0.80", "C -1.02 -0.55 0.57", "F -0.88 -0.61 1.90", "F -1.12 -1.96 0.20"], "nearest_atoms_of_the_slab": ["O 0.00 0.00 0.00", "Ir -4.23 -2.24 -1.96", "Ir -2.91 0.10 -1.79", "Ir -1.51 -2.29 -2.08", "O -7.01 -0.68 -0.80", "Ir -0.15 0.12 -2.05", "Ir -5.62 0.16 -2.07", "O -4.27 -5.37 -0.77", "Ir -1.55 2.45 -2.08", "Ir -6.97 -2.30 -2.02", "Ir 1.17 -2.24 -2.10", "Ir -2.86 -4.59 -2.02", "Ir -4.27 2.43 -2.03", "Ir -0.22 -4.58 -2.02", "O -4.23 4.04 -0.77", "Ir -5.66 -4.56 -2.00"]}}, "as_the_other_functionals_relaxed_it": {"rev-vdW-DF2": {"lattice_longer_by_percent": 0.6, "binding": "1 of its C is bonded to 1 O of the surface; 3 of its C are each bonded to 1 Ir of the surface. Within the slab 2 Ir–O bonds opened.", "bond_from_its_C_to_O_ang": 1.3}}, "orbital_levels_from_the_vacuum_eV": {"about": "An empty level within 1.2 eV of the vacuum is left out.", "r²SCAN+rVV10": {"free_adsorbate": {"highest_filled": -6.39, "lowest_empty": -1.8}}}, "runs_below": "They are those on the slab with its adsorbate, and any that ran out of memory. The references' had like inputs, and are left out with their warnings. The first steps were stopped after six on purpose, which the DFT code can call a failure.", "run_times": ["relaxations with a learned potential, and not DFT (78 atoms): 36 s on one shared H100.", "search for poses with the learned potential PET-MAD-S 1.6.0 and D3 (78 atoms): 1,190 s on 16 vCPUs (Intel Xeon).", "r²SCAN+rVV10 first steps from several poses in the DFT code, 4 runs (78 atoms): 418 to 1,100 s each on 8 vCPUs (AMD EPYC, Intel Xeon).", "r²SCAN+rVV10 relaxation, 2 runs (78 atoms): 173 to 245 s each on 8 vCPUs (AMD EPYC, Intel Xeon).", "r²SCAN+rVV10 single point, 4 runs (78 atoms): 361 to 1,095 s each on 8 vCPUs (AMD EPYC, Intel Xeon).", "rev-vdW-DF2 relaxation, 2 runs (78 atoms): 124 to 180 s each on 8 vCPUs (AMD EPYC).", "rev-vdW-DF2 single point, 2 runs (78 atoms): 224 to 360 s each on 8 vCPUs (Intel Xeon).", "vdW-DF2 relaxation, 2 runs (78 atoms): 396 to 411 s each on 8 vCPUs (AMD EPYC, Intel Xeon).", "vdW-DF2 single point, 2 runs (78 atoms): 92 to 108 s each on 16 vCPUs (Intel Xeon)."]}